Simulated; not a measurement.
{"material": "amorphous SiO₂/largely crystalline HfO₂ with an oxide layer of Bi, at 10.9×10¹⁴ cations/cm²", "family": "thinner and thicker dipole layers between amorphous silica and largely crystalline hafnia", "design": {"dopant": "Bi", "codopant": null, "share": 50, "cations": 12}, "added_cations_1e14_per_cm2": {"Bi": 10.88}, "method": "Learned potentials made this structure. NEP89 quenched the two films, and PET-MAD relaxed them, and then, with every mass set to 25 u, melted the middle of the stack at 5000 K, held it at 3200 K for 4.5 ps, cooled it to 1400 K in 9 ps and then to 100 K, and relaxed it. r²SCAN at 500 eV (PAW, Γ point, dipole correction) then relaxed it for up to 12 steps, towards 0.12 eV/Å. Atoms tagged 0 stayed where the potentials put them, and those tagged 2 moved as one body. The undoped stacks' and crystalline oxides' values were calculated beforehand in the DFT code, with the same PAW files. A threshold shift is the vacuum step of a blank, which is the same stack with a layer of HfO₂, less this stack's. The blank's layer has as many cations as this one. What HSE06 adds to the blank is taken from a blank with eight. No cell was tested for whether bonds still join the silica to the hafnia.", "check_against_measurements": "At this dose the method failed its check. With La, Al and Y, mean shifts from the blank were 0.37 V off, where predicting no shift gives 0.29, though the three came out in the measured order. From the stack with no layer, which wasn't the check's zero, they were 0.20 V off. The measured values were interpolated or scaled from other doses, and the other elements and quantities are unchecked at this one. No measured shift was compared for Bi.", "limits": "There is no silicon channel, gate metal or fixed charge, and the layer was put at the interface by hand. The potentials have no explicit long-range electrostatics. PET-MAD's energies favour large dipoles more than r²SCAN's do, so it probably exaggerates differences between layers. The slab's free faces can set its gap. The melt's height is fixed by an assumed volume for each oxide, which the added thickness mostly repeats.", "note": "This is one small glass. Its step scatters from glass to glass by 0.6 to 1.2 V, depending on the layer, so only the mean of many is a prediction. A state's shares are as the DFT code divides it among the atoms, and another division would give other shares.", "zero_of_the_shifts": "The blank only adds HfO₂ to HfO₂, which should shift nothing, yet its vacuum step lies 0.41 ± 0.05 V from that of the stack with no layer, for an unknown cause. So the zero of these shifts is unsure by about that much, and those from the blank were mostly more negative than the measured ones.", "threshold_shift_of_all_cells_V": {"mean": -0.987, "standard_error": 0.062, "cells": 127, "mean_from_the_stack_with_no_layer": -0.577}, "r2SCAN": {"vacuum_step_hafnia_less_silica_eV": -1.355, "slab_gap_eV": 3.283, "highest_filled_state_shares": {"Si": 0.01, "O": 0.78, "Hf": 0.03, "Bi": 0.19}, "lowest_empty_state_shares": {"Si": 0.01, "O": 0.42, "Hf": 0.03, "Bi": 0.54}, "threshold_shift_V": -0.365, "largest_force_left_eV_per_angstrom": 0.089, "dopants": {"Bi": {"effective_coordination_number": 3.52, "oxygen_bond_angstrom": 2.184, "share_of_its_oxygens_on_Si": 0.45, "share_of_its_oxygens_on_Hf": 0.45}}, "Si_O_Si_bridges": 39, "oxygens_on_one_Si": 18, "O_O_bonds": 0}, "structure_from_the_learned_potentials": {"cell_angstrom": [10.5, 10.5, 32.0], "elements": "Si O O Si Si O O O O Si O O O Si O Si O Si O O O O Si O Si Si Si Si O O Si O O O Si Si Si Si O O O O Si O O O Si O O O O O O O O Si O O O O O O O O O Si O Si O Si O Si O O O Hf O O Hf O Hf Hf Hf O O Hf Hf O Hf O O O Hf O Hf O O O O O Hf Hf O O Hf O Hf O O O O O O Hf Hf O O Hf O O O O O Hf O Hf O O O Hf O Hf O O O Hf Hf O O Hf O O O O O O Bi O O O Bi O Bi Bi O O O O O O O Bi Bi O Bi Bi O O O Bi Bi O Bi Bi", "tags": "011110101110101011011100011100110011010010000101001111111101111000100001212211212121211222211211112122212211112111122122121122222212211212112121111111111111111111111111111111", "positions_angstrom": [[6.169, 8.598, 8.798], [10.287, 9.916, 12.386], [9.99, 3.107, 10.13], [8.929, 10.061, 11.411], [4.373, 5.646, 13.56], [3.147, 6.063, 7.039], [3.142, 7.147, 11.341], [7.966, 6.501, 6.296], [5.352, 8.122, 10.144], [6.204, 3.547, 15.211], [10.249, 8.311, 20.722], [3.481, 0.656, 8.459], [5.248, 6.442, 12.387], [1.668, 5.991, 7.729], [7.469, 6.442, 10.447], [1.436, 3.488, 6.43], [1.1, 0.22, 15.521], [2.492, 3.269, 13.115], [7.749, 8.847, 8.99], [1.525, 8.488, 13.649], [5.041, 1.268, 10.467], [0.62, 7.458, 11.45], [9.06, 3.06, 6.776], [9.16, 4.525, 7.42], [2.323, 1.757, 8.646], [0.094, 3.956, 11.411], [0.182, 8.325, 12.731], [1.752, 6.54, 10.791], [2.502, 4.258, 5.417], [5.231, 5.897, 5.639], [8.416, 7.557, 9.781], [9.309, 4.579, 12.108], [0.892, 1.212, 9.168], [1.892, 6.64, 9.209], [4.625, 7.78, 11.556], [10.402, 4.681, 15.7], [6.396, 6.218, 6.783], [8.981, 7.477, 15.131], [6.425, 4.864, 7.72], [9.197, 1.808, 7.809], [7.193, 2.755, 14.199], [5.918, 7.503, 7.639], [6.14, 3.351, 7.143], [2.119, 2.193, 7.094], [5.834, 2.175, 8.213], [3.047, 2.831, 9.682], [3.899, 4.96, 6.066], [3.838, 0.072, 14.942], [10.445, 3.09, 5.835], [4.702, 3.563, 6.394], [9.467, 6.01, 15.651], [3.566, 2.397, 12.232], [1.246, 5.024, 10.984], [10.455, 4.267, 17.357], [4.654, 9.047, 12.539], [4.284, 2.712, 10.787], [5.334, 3.905, 10.853], [9.111, 0.602, 10.187], [7.493, 2.953, 6.261], [9.517, 7.623, 13.596], [6.943, 4.442, 16.352], [8.978, 8.484, 10.986], [9.861, 3.353, 15.054], [9.209, 6.753, 8.627], [0.376, 6.528, 6.808], [5.028, 0.92, 8.877], [3.954, 6.721, 14.667], [9.854, 1.72, 9.291], [5.696, 10.062, 8.377], [9.309, 6.097, 7.179], [1.32, 4.409, 7.79], [0.366, 5.395, 18.481], [7.395, 10.148, 24.765], [7.0, 0.073, 15.008], [2.142, 2.413, 26.531], [5.646, 3.784, 25.056], [1.782, 4.991, 19.12], [0.672, 5.824, 21.656], [3.897, 6.368, 26.158], [2.128, 8.466, 22.75], [2.145, 3.783, 25.058], [5.726, 10.206, 20.595], [9.145, 9.035, 25.058], [3.944, 0.781, 20.654], [5.648, 5.223, 26.582], [7.41, 2.145, 22.397], [0.228, 7.515, 22.519], [7.394, 7.623, 24.574], [0.397, 6.37, 26.158], [0.392, 7.622, 24.574], [9.145, 7.664, 26.532], [5.73, 8.814, 22.923], [8.774, 7.482, 19.353], [5.647, 10.473, 26.581], [0.238, 10.018, 17.226], [7.432, 7.265, 17.969], [5.497, 4.658, 14.191], [9.045, 6.304, 22.89], [2.142, 7.663, 26.534], [2.086, 3.501, 22.911], [2.144, 9.034, 25.06], [7.397, 6.369, 26.158], [3.89, 7.622, 24.575], [5.71, 1.001, 22.376], [0.396, 1.12, 26.156], [0.395, 10.147, 24.768], [0.347, 2.079, 22.452], [5.731, 6.309, 22.524], [2.144, 0.972, 22.531], [9.206, 3.499, 22.978], [0.392, 2.371, 24.572], [9.556, 5.43, 19.432], [9.104, 0.99, 22.708], [9.214, 4.861, 21.444], [7.379, 7.512, 22.445], [9.145, 10.473, 26.582], [3.889, 2.371, 24.572], [2.124, 4.496, 21.099], [0.397, 4.899, 24.769], [2.146, 10.472, 26.582], [4.334, 8.618, 20.684], [5.643, 2.414, 26.527], [3.394, 6.031, 21.37], [4.091, 7.606, 22.411], [2.148, 5.221, 26.583], [3.896, 1.12, 26.156], [9.143, 2.414, 26.528], [3.896, 4.898, 24.768], [5.643, 7.664, 26.53], [9.146, 3.785, 25.056], [3.521, 6.886, 17.369], [7.396, 1.121, 26.155], [3.895, 10.147, 24.768], [9.094, 8.88, 22.902], [3.799, 3.367, 20.869], [5.645, 9.035, 25.057], [3.957, 2.056, 22.384], [7.391, 2.374, 24.571], [0.42, 6.961, 18.064], [9.07, 10.113, 21.144], [9.147, 5.223, 26.582], [5.623, 3.509, 22.839], [7.396, 4.9, 24.766], [0.212, 0.726, 20.782], [0.673, 1.331, 18.072], [7.766, 6.307, 20.774], [3.288, 1.629, 16.268], [9.586, 8.688, 16.039], [7.57, 0.881, 20.673], [9.157, 9.523, 18.708], [9.514, 2.356, 18.487], [1.415, 5.178, 15.385], [2.515, 7.492, 19.027], [7.294, 9.805, 17.151], [2.438, 2.537, 14.546], [7.356, 7.447, 15.119], [0.258, 3.386, 20.879], [7.588, 3.617, 20.998], [3.085, 4.787, 13.081], [5.11, 2.577, 15.863], [8.788, 1.071, 16.829], [5.633, 4.779, 21.014], [8.849, 1.482, 14.615], [5.886, 10.406, 18.657], [2.158, 7.16, 15.666], [2.155, 10.156, 20.815], [7.462, 8.757, 20.726], [1.015, 3.044, 12.445], [1.857, 9.312, 18.079], [7.146, 4.914, 11.814], [5.765, 0.305, 13.311], [7.682, 0.005, 12.286], [6.131, 6.415, 16.505], [2.1, 0.075, 13.672]]}, "structure_after_r2SCAN": {"cell_angstrom": [10.5, 10.5, 32.0], "elements": "Si O O Si Si O O O O Si O O O Si O Si O Si O O O O Si O Si Si Si Si O O Si O O O Si Si Si Si O O O O Si O O O Si O O O O O O O O Si O O O O O O O O O Si O Si O Si O Si O O O Hf O O Hf O Hf Hf Hf O O Hf Hf O Hf O O O Hf O Hf O O O O O Hf Hf O O Hf O Hf O O O O O O Hf Hf O O Hf O O O O O Hf O Hf O O O Hf O Hf O O O Hf Hf O O Hf O O O O O O Bi O O O Bi O Bi Bi O O O O O O O Bi Bi O Bi Bi O O O Bi Bi O Bi Bi", "tags": "011110101110101011011100011100110011010010000101001111111101111000100001212211212121211222211211112122212211112111122122121122222212211212112121111111111111111111111111111111", "positions_angstrom": [[6.169, 8.598, 8.798], [10.27, 9.91, 12.38], [9.99, 3.111, 10.117], [8.904, 10.069, 11.421], [4.34, 5.67, 13.544], [3.147, 6.063, 7.039], [3.11, 7.192, 11.338], [7.966, 6.501, 6.296], [5.343, 8.138, 10.146], [6.166, 3.578, 15.18], [10.282, 8.4, 20.778], [3.481, 0.656, 8.459], [5.213, 6.469, 12.377], [1.668, 5.991, 7.729], [7.443, 6.423, 10.405], [1.436, 3.488, 6.43], [1.016, 0.265, 15.478], [2.471, 3.302, 13.098], [7.749, 8.847, 8.99], [1.521, 8.5, 13.627], [5.033, 1.284, 10.465], [0.582, 7.473, 11.43], [9.06, 3.06, 6.776], [9.16, 4.525, 7.42], [2.323, 1.757, 8.646], [0.071, 3.969, 11.399], [0.167, 8.324, 12.729], [1.73, 6.56, 10.788], [2.502, 4.258, 5.417], [5.231, 5.897, 5.639], [8.401, 7.552, 9.782], [9.268, 4.57, 12.084], [0.892, 1.212, 9.168], [1.892, 6.64, 9.209], [4.6, 7.808, 11.552], [10.382, 4.689, 15.758], [6.396, 6.218, 6.783], [8.971, 7.485, 15.145], [6.425, 4.864, 7.72], [9.197, 1.808, 7.809], [7.161, 2.78, 14.176], [5.918, 7.503, 7.639], [6.14, 3.351, 7.143], [2.119, 2.193, 7.094], [5.834, 2.175, 8.213], [3.043, 2.843, 9.667], [3.899, 4.96, 6.066], [3.792, 0.088, 14.93], [10.445, 3.09, 5.835], [4.702, 3.563, 6.394], [9.478, 6.04, 15.704], [3.556, 2.442, 12.218], [1.218, 5.046, 10.989], [10.444, 4.32, 17.431], [4.64, 9.078, 12.534], [4.276, 2.731, 10.772], [5.326, 3.924, 10.817], [9.115, 0.597, 10.188], [7.493, 2.953, 6.261], [9.528, 7.61, 13.617], [6.9, 4.484, 16.316], [8.902, 8.481, 11.022], [9.79, 3.356, 15.172], [9.209, 6.753, 8.627], [0.376, 6.528, 6.808], [5.028, 0.92, 8.877], [3.943, 6.727, 14.676], [9.854, 1.72, 9.291], [5.696, 10.062, 8.377], [9.309, 6.097, 7.179], [1.32, 4.409, 7.79], [0.376, 5.451, 18.544], [7.466, 10.262, 24.847], [6.964, 0.103, 15.028], [2.212, 2.526, 26.612], [5.716, 3.898, 25.137], [1.798, 5.078, 19.187], [0.741, 5.935, 21.746], [3.968, 6.481, 26.24], [2.192, 8.593, 22.816], [2.216, 3.896, 25.139], [5.8, 10.326, 20.685], [9.215, 9.148, 25.14], [4.02, 0.905, 20.747], [5.718, 5.336, 26.663], [7.481, 2.258, 22.486], [0.285, 7.628, 22.59], [7.464, 7.736, 24.656], [0.468, 6.483, 26.24], [0.463, 7.735, 24.655], [9.216, 7.777, 26.613], [5.802, 8.92, 23.007], [8.788, 7.567, 19.413], [5.717, 10.586, 26.662], [0.208, 10.059, 17.189], [7.46, 7.25, 18.028], [5.451, 4.649, 14.136], [9.117, 6.42, 22.978], [2.213, 7.776, 26.615], [2.162, 3.601, 22.976], [2.215, 9.147, 25.141], [7.467, 6.483, 26.239], [3.96, 7.735, 24.656], [5.782, 1.12, 22.474], [0.466, 1.233, 26.237], [0.466, 10.26, 24.849], [0.42, 2.18, 22.535], [5.795, 6.413, 22.611], [2.226, 1.059, 22.627], [9.282, 3.607, 23.062], [0.462, 2.484, 24.653], [9.589, 5.513, 19.515], [9.169, 1.096, 22.799], [9.29, 4.971, 21.54], [7.44, 7.626, 22.534], [9.216, 10.586, 26.663], [3.959, 2.484, 24.654], [2.18, 4.609, 21.168], [0.467, 5.012, 24.85], [2.216, 10.585, 26.664], [4.403, 8.747, 20.783], [5.713, 2.528, 26.608], [3.447, 6.145, 21.453], [4.154, 7.715, 22.485], [2.218, 5.335, 26.665], [3.966, 1.234, 26.238], [9.213, 2.528, 26.609], [3.966, 5.011, 24.85], [5.713, 7.777, 26.611], [9.216, 3.898, 25.137], [3.464, 6.916, 17.36], [7.466, 1.234, 26.236], [3.965, 10.26, 24.85], [9.164, 8.995, 22.981], [3.862, 3.485, 20.935], [5.715, 9.148, 25.139], [4.021, 2.181, 22.464], [7.461, 2.487, 24.653], [0.441, 7.008, 18.088], [9.131, 10.226, 21.236], [9.217, 5.336, 26.663], [5.677, 3.632, 22.916], [7.467, 5.013, 24.847], [0.298, 0.792, 20.892], [0.614, 1.367, 18.073], [7.822, 6.417, 20.872], [3.267, 1.664, 16.243], [9.539, 8.72, 16.04], [7.648, 1.007, 20.757], [9.148, 9.561, 18.693], [9.447, 2.394, 18.448], [1.399, 5.143, 15.414], [2.472, 7.597, 18.992], [7.272, 9.846, 17.191], [2.43, 2.571, 14.528], [7.35, 7.433, 15.118], [0.324, 3.481, 20.971], [7.642, 3.749, 21.108], [3.038, 4.831, 13.066], [5.092, 2.6, 15.854], [8.718, 1.09, 16.839], [5.699, 4.898, 21.09], [8.793, 1.487, 14.606], [5.963, 10.513, 18.746], [2.129, 7.139, 15.646], [2.255, 10.246, 20.919], [7.512, 8.874, 20.806], [0.99, 3.063, 12.442], [1.855, 9.353, 17.952], [7.108, 4.916, 11.792], [5.731, 0.329, 13.324], [7.693, 0.069, 12.322], [6.139, 6.456, 16.538], [2.055, 0.092, 13.651]]}, "run_times": ["melt and quench of 2 cells with the learned potential PET-MAD, 64 runs (174 atoms): 2,103 to 5,799 s each on 4 vCPUs (AMD EPYC, Intel Xeon).", "r²SCAN relaxation, 127 runs (174 atoms): 125 to 728 s each on 16 vCPUs (AMD EPYC, Intel Xeon).", "HSE06 single point, 4 runs (174 atoms): 515 to 901 s each on 16 vCPUs (AMD EPYC)."]}